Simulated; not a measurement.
{"formula": "Cr2RhC", "space_group": "R3m", "property": "altermagnetism and spin splitting", "method": {"name": "r²SCAN", "program": "dft", "known_error": "Its classing of a given order agreed with a second analysis for all 137 antiferromagnets in our tests, so it is as sure as the calculated order and structure."}, "notes": ["The remaining notes are on the crystal's structure and ground state.", "r²SCAN puts the magnetic metals Cr, Fe and Co too low in energy beside many of their compounds, so one that has been made can seem unstable, most of all where that element is among its competing phases.", "r²SCAN can give a metal moments that are too large, or that the real one lacks, and can choose the wrong order."], "caution": "The crystal's structure or ground state is in some doubt; see the notes after the results.", "structure": {"cell": {"a": 2.795, "c": 19.411}, "sites": [["Cr", "3a", 0, 0, 0], ["Cr", "3a", 0, 0, 0.2155], ["Rh", "3a", 0, 0, 0.442], ["C", "3a", 0, 0, 0.6059]], "relaxed_in": "r²SCAN", "starting_structure": "a calculated one from the Alexandria database"}, "values": {"is_altermagnet": false, "largest_spin_moment_within_a_sphere_μB": 1.67}, "ground_state": {"method": "r²SCAN", "program": "dft", "energy_above_hull_meV_per_atom": 71, "magnetic_order": "antiferromagnetic"}, "notes_on_the_results": {"notes": ["In the calculated order, spins are opposed in 2/3 of the Cr1–Cr1 pairs at 2.79 Å and in 2/3 of the Cr2–Cr2 pairs at 2.79 Å. An element's sites are numbered as they come in the structure. The real crystal's pattern can be another.", "It isn't an altermagnet, since a translation takes one spin's atoms to the other's, which makes the two spins' bands the same at every k-point. None of the orders that were searched is one.", "The remaining notes are on the crystal's structure and ground state.", "In its magnetic order, a distortion shifts atoms by up to 0.04 Å, which is averaged out in the structure that is given."]}}